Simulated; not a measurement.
{"formula": "Sb2PoSe2", "space_group": "R3m", "property": "orbital make-up of the electronic states", "method": {"name": "r²SCAN+rVV10, with Löwdin's projections of the states", "program": "our DFT code", "known_error": "In our tests on 61 crystals, our DFT code and VASP agreed within 0.05 eV on a centre and 1 point on a share nine times in ten, but another choice of orbitals often changes a share by 10 to 60% of itself, and typically moves a centre by 0.1 eV, or by 0.3 for an early metal's d and 0.7 for a metal's p."}, "notes": ["Our DFT code projects the states on free atoms' orbitals, made orthogonal by Löwdin's method, and our own script averages over energy, so counts and shares are approximate.", "A shell's centre is the mean energy of the middle 80% of its filled states, over all its element's atoms, and its marks are the means around their 10% and 90% points. Its count includes its share of the bonds, so a formally empty shell has one too.", "Energies are from the valence-band top, and states are counted down to −17 eV. A shell may have gaps between its marks, so its centre is a mean and needn't be a level. Weight in a distant band can pull a mark far out, and the centre too.", "The shares of the highest filled and the lowest empty state are means over any states that are degenerate with them. Those within 0.3 eV can differ, since a flatter band nearby can outweigh that state.", "The rest of the states lies in shells that aren't named, such as most elements' outer s, or in no orbital, as between the atoms.", "These states are calculated without spin–orbit coupling, which would split Po 6p, Sb 5p and Se 4p, and could mix or swap the make-up of the band edges.", "The remaining notes are on the crystal's structure and ground state.", "Rough estimates, from structures that learned potentials relaxed, put some other structures of this formula higher, and DFT didn't calculate them.", "Nearly all the compounds of Po from which the hull is built are copies of like elements' compounds, so a missing competing phase is likelier than usual.", "Without spin–orbit coupling, the gap in r²SCAN+rVV10 of a compound of Pb, Bi or Po can be far wider than the real one, as it is in PbTe and Bi₂Te₃.", "With spin–orbit coupling a gap in r²SCAN+rVV10 is usually too narrow, so it needn't be nearer the real one than the gap without."], "structure": {"cell": {"a": 4.158, "c": 29.439}, "sites": [["Sb", "3a", 0, 0, 0], ["Sb", "3a", 0, 0, 0.2099], ["Po", "3a", 0, 0, 0.396], ["Se", "3a", 0, 0, 0.6028], ["Se", "3a", 0, 0, 0.8256]], "relaxed_in": "r²SCAN+rVV10", "starting_structure": "a guess, made by putting other elements into another crystal's structure, with its cell estimated from like compounds, by learned potentials and a fit to DFT's volumes"}, "values": {"filled_shells": {"Sb 5s": {"electrons_per_atom": 1.9, "centre_eV": -8.64, "lower_mark_eV": -12.0, "upper_mark_eV": -1.6}, "Sb 5p": {"electrons_per_atom": 2.6, "centre_eV": null, "lower_mark_eV": null, "upper_mark_eV": -1.6}, "Po 6p": {"electrons_per_atom": 4.0, "centre_eV": -2.65, "lower_mark_eV": -6.1, "upper_mark_eV": -0.8}, "Se 4p": {"electrons_per_atom": 4.5, "centre_eV": -2.93, "lower_mark_eV": -6.2, "upper_mark_eV": -0.8}}, "shares_within_0.3_eV_of_the_valence_band_top_percent": {"Se 4p": 46, "Po 6p": 19, "Sb 5s": 15, "Sb 5p": 15, "the rest": 5}, "shares_within_0.3_eV_of_the_conduction_band_bottom_percent": {"Sb 5p": 56, "Po 6p": 18, "Se 4p": 11, "Sb 5s": 3, "the rest": 12}, "shares_of_the_highest_filled_state_percent": {"Se 4p": 54, "Sb 5s": 19, "Po 6p": 18, "Sb 5p": 6, "the rest": 3}, "shares_of_the_lowest_empty_state_percent": {"Sb 5p": 41, "Po 6p": 28, "Se 4p": 11, "Sb 5s": 9, "the rest": 11}}, "ground_state": {"method": "r²SCAN+rVV10", "program": "our DFT code", "energy_above_hull_meV_per_atom": 6, "magnetic_order": "none"}, "notes_on_the_results": {"notes": ["Part of Sb 5p lies far down, among the s bands, which pull its lower mark down to −10.1 eV, and can pull its centre too, which comes out at −3.91 eV, so neither is given as a value."]}, "run_times": {"this_property": ["Our DFT code, r²SCAN+rVV10 single point with density of states (5 atoms, 8×8×8 k-mesh, 16×16×16 k-mesh for the density of states): 44 s on 16 vCPUs (Intel Xeon)."]}}